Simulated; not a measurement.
{"formula": "AcVGe3", "space_group": "P6_3/mmc", "property": "a calculation that gave no result", "of": {"calculation": "a search for hops in a learned potential", "settings": {"ion": "Ge", "by": "vacancy"}}, "method": {"name": "a search for hops in a learned potential, for the crystal as relaxed in r²SCAN", "program": "UPET 0.3.1, and the DFT code"}, "notes": ["The remaining notes are on the crystal's structure and ground state.", "r²SCAN can give a metal moments that are too large, or that the real one lacks, and can choose the wrong order."], "structure": {"cell": {"a": 6.36, "c": 5.964}, "sites": [["Ac", "2c", "1/3", "2/3", 0.25], ["V", "2a", 0, 0, 0], ["Ge", "6h", 0.8028, 0.6056, 0.25]], "relaxed_in": "r²SCAN", "starting_structure": "a calculated one from the Alexandria database"}, "ground_state": {"method": "r²SCAN", "program": "dft", "energy_above_hull_meV_per_atom": 0, "magnetic_order": "antiferromagnetic"}, "notes_on_the_results": {"notes": ["No barrier is given for Ge by vacancies, since the lowest path that was found between Ge's own sites needs a hop of 3.76 Å, while V's lie 2.63 Å from them, so that a cycle of jumps through those, which isn't tried, may be lower. So DFT had no sound path to calculate. The search ran in the learned potential PET-OMat, in a supercell of 60 atoms that repeats every 11.0 Å, with the crystal's lattice held. The vacancy and its saddles were then relaxed again in a cell of 180 atoms (16.2 Å), whose energies are given. Energies are counted from the vacancy's lowest form. The lowest hops are one of 2.60 Å along a, with its saddle at 1.10 eV; one of 3.76 Å along a, at 1.93 eV; one of 3.69 Å, at 2.08 eV; one of 5.27 Å, at 3.98 eV. Of 5 candidate hops, 4 were followed to a saddle. As the potential relaxes them, without DFT, the hops that it followed to a saddle cross the crystal in the ab plane at 1.93 eV, which fails a check and may be far off. That figure doesn't count as a value. Every barrier, place, length and energy here, but the perfect crystal's, comes from structures that the learned potential relaxed and DFT didn't. Within one search, any second potential only recalculates the energies, with no atom moved, and its figures aren't given here."]}, "run_times": {"this_calculation": ["The learned potential PET-OMat, relaxations and nudged elastic bands for a vacancy's hops, then single points of the smaller cell in MACE-MPA-0 (59 atoms, at least 4 paths, minima and saddles relaxed again with 179 atoms): 2.1 min on 16 vCPUs (AMD EPYC)."]}}